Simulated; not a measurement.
{"formula": "C19H16ClNO3", "space_group": "P2_1", "property": "effective masses", "method": {"name": "r²SCAN+rVV10 without spin–orbit coupling or phonons, as the bare bands' conductivity masses, averaged over each edge's carriers at 300 K", "program": "The DFT code and BoltzTraP2 26.3.1"}, "notes": ["A carrier's mass is the harmonic mean over directions.", "The distance to the next band is the least at one k-point, among the states within 0.1 eV of the edge.", "A density-of-states mass gives the effective density of states at 300 K, and can lie under the conductivity mass where a band isn't parabolic.", "Values are capped at 50 mₑ. A heavier mass is only rough, and the interpolation's noise can make it far too light.", "Coordinates of k are in the reciprocal axes of the conventional cell.", "The remaining notes are on the crystal's structure and ground state.", "In a crystal of molecules, the gap in r²SCAN+rVV10 was typically 35 to 45% narrower than by G₀W₀ in our tests."], "caution": "Some of these results are doubtful; see the notes after them.", "structure": {"cell": {"a": 11.062, "b": 6.2, "c": 12.587, "beta": 114.32}, "sites": [["C", "2a", 0.0216, 0, 0.173], ["C", "2a", 0.0316, 0.1578, 0.7686], ["C", "2a", 0.0728, 0.3623, 0.8163], ["C", "2a", 0.0986, 0.5885, 0.2641], ["C", "2a", 0.1521, 0.935, 0.2065], ["C", "2a", 0.158, 0.8135, 0.5583], ["C", "2a", 0.1885, 0.728, 0.25], ["C", "2a", 0.1815, 0.6249, 0.6218], ["C", "2a", 0.2155, 0.4387, 0.8595], ["C", "2a", 0.2593, 0.8981, 0.5325], ["C", "2a", 0.2775, 0.4601, 0.9934], ["C", "2a", 0.2906, 0.242, 0.0515], ["C", "2a", 0.2988, 0.291, 0.8219], ["C", "2a", 0.3054, 0.5217, 0.6606], ["C", "2a", 0.3371, 0.3321, 0.7351], ["C", "2a", 0.3511, 0.0893, 0.8903], ["C", "2a", 0.3781, 0.0911, 0.0177], ["C", "2a", 0.3808, 0.7951, 0.5642], ["C", "2a", 0.4024, 0.6056, 0.6272], ["H", "2a", -0.0069, 0.1618, 0.1387], ["H", "2a", 0.0631, 0.8942, 0.529], ["H", "2a", 0.1008, 0.0491, 0.7549], ["H", "2a", 0.13, 0.4314, 0.303], ["H", "2a", 0.102, 0.5554, 0.6395], ["H", "2a", 0.192, 0.1712, 0.0261], ["H", "2a", 0.2163, 0.5682, 0.0194], ["H", "2a", 0.2158, 0.5996, 0.824], ["H", "2a", 0.2254, 0.0439, 0.2008], ["H", "2a", 0.3343, 0.2622, 0.1462], ["H", "2a", 0.3753, 0.535, 0.0214], ["H", "2a", 0.377, 0.9251, 0.0465], ["H", "2a", 0.4066, 0.2183, 0.7252], ["H", "2a", 0.4559, 0.862, 0.5399], ["H", "2a", 0.4809, 0.1494, 0.062], ["H", "2a", 0.4965, 0.5226, 0.6527], ["O", "2a", 0.1291, 0.1912, 0.4436], ["O", "2a", 0.3255, 0.1742, 0.4455], ["O", "2a", 0.3772, 0.9312, 0.8453], ["N", "2a", 0.2366, 0.1008, 0.4695], ["Cl", "2a", 0.3514, 0.6438, 0.2893]], "relaxed_in": "r²SCAN+rVV10", "starting_structure": "a measured one from the Crystallography Open Database"}, "values": {"electron_mass_mₑ": 18, "electron_masses_by_direction_mₑ": {"along b": 6.5, "at 15° from the normal to the bc plane": "over 50", "at 15° from c": "over 50"}, "electron_density_of_states_mass_mₑ": 14, "effective_density_of_conduction_states_at_300_K_per_cm3": 1.4e+21, "conduction_bottom_at": "near k = (0, 0.42, 0.5)", "distance_to_the_next_conduction_band_eV": 0.0, "hole_mass_mₑ": 27, "hole_masses_by_direction_mₑ": {"along b": 14, "at 13° from [101]": 42, "at 5° from [10−1]": "over 50"}, "hole_density_of_states_mass_mₑ": 15, "effective_density_of_valence_states_at_300_K_per_cm3": 1.5e+21, "valence_top_at": "near k = (0.5, 0.27, −0.5)", "distance_to_the_next_valence_band_eV": 0.0}, "ground_state": {"method": "r²SCAN+rVV10", "program": "dft", "energy_above_hull_meV_per_atom": 310, "magnetic_order": "none"}, "notes_on_the_results": {"notes": ["Electrons, whose edge lies at a point near k = (0, 0.42, 0.5): 6.46 mₑ along b, 130 at 15° from the normal to the bc plane and 210 at 15° from c, with a harmonic mean of 18.0. Their density-of-states mass, with all bands and valleys, is 14.4 mₑ. At the edge's own wavevector, the next band lies 0.01 eV higher. Among the states within 0.1 eV of the edge, that vertical distance falls to zero.", "The valence band comes within 0.02 eV of its top at a point near k = (0, 0.42, 0.5) too.", "Holes, whose edge lies at a point near k = (0.5, 0.27, −0.5): 14.2 mₑ along b, 42.1 at 13° from [101] and 59 at 5° from [10−1], with a harmonic mean of 27.0. Their band comes within 0.02 eV of that edge at a point near k = (0, 0.42, 0.5), where the gap counts as direct. Their density-of-states mass, with all bands and valleys, is 15.2 mₑ. At the edge's own wavevector, the next band lies 0.12 eV lower. Among the states within 0.1 eV of the edge, that vertical distance falls to zero.", "HSE06 puts the conduction bottom near k = (0.07, 0.46, −0.52), so the electrons' masses may differ from these.", "HSE06 puts the valence top at zone-boundary point k = (0.5, 0, −0.5), so the holes' masses may differ from these.", "The interpolation failed our checks on a uniform k-mesh of 80 points, so these masses are from one of 192, with any finer points near the band edges.", "A check of the slopes at some points suggests that the interpolation makes the holes about 11% too heavy.", "The remaining notes are on the crystal's structure and ground state.", "Its volume ends 6% smaller than in the measured structure from which it began. The calculation leaves out thermal and zero-point expansion."], "on_the_method": {"known_error": "We have no test on crystals of molecules or on bands as narrow as its electrons' and holes', whose masses depend strongly on the functional, and whose real carriers often hop as small polarons."}}, "run_times": {"this_property": ["r²SCAN+rVV10 single point with band energies, 12 runs (80 atoms, 12 k-points): from 15 s (bands at 2 k-points) to 7.6 min (bands at 320 k-points) on 16 vCPUs (Intel Xeon), summing to 38 min.", "BoltzTraP2, band interpolation and Boltzmann transport, 2 runs (80 atoms, 8 bands): 3 s (90 irreducible k-points) and 37 s (669 irreducible k-points) on 4 vCPUs (AMD EPYC).", "Together these used 10 vCPU-hours."]}}